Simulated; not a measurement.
{"formula": "Mg2Ni3O8", "space_group": "C2/m", "property": "surface energy and band edges", "of": {"face": "(1 1 0)", "termination": "O, with O at 0.26 Å and Mg at 0.54 Å beneath it as cut"}, "method": {"name": "r²SCAN+U (U = 2.4 eV on Ni) on a slab, with HSE06 for the band edges that are marked so", "program": "dft", "known_error": "In our tests on ten faces, ionisation energies were on average 0.4 eV off in HSE06 and 0.8 in r²SCAN, and up to 1.1 and 1.7 too low (MgO), and seven faces' affinities 0.3 and 0.4 eV off on average, and up to 0.9 and 1.2; the surface energy is untested. No slab in those tests had a U."}, "notes": ["The slab has no spin, so any moment that Ni would take up at the face is left out.", "The band edges are the crystal's own, and leave out the face's states in the gap.", "The cut breaks 7.7 Mg–O (2.03 Å) and 7.7 Ni–O (1.83 Å) bonds per nm², for the two new faces together.", "With a U, the d or f electrons at a face may have several states, and no other was sought.", "The slab is bare and stoichiometric. A learned potential (PET-OMat) chose its cut and starting positions, from which r²SCAN+U relaxed it, with its middle held. A reconstruction may have been missed.", "The remaining notes are on the crystal's structure and ground state.", "In a compound of low-spin Fe, Co or Ni without moments, the gap in r²SCAN+U can be too wide as well as too narrow."], "caution": "Some of these results are doubtful; see the notes after them.", "values": {"surface_energy_J_per_m2": 1.6, "ionisation_energy_eV": 7.26, "electron_affinity_eV": 5.87, "ionisation_energy_hse06_eV": 8.08, "electron_affinity_hse06_eV": 5.48, "gap_at_face_eV": 0.57, "filled_surface_states_above_valence_top_eV": 0.55, "empty_surface_states_below_conduction_bottom_eV": 0.27, "tensile_surface_stress_averaged_over_directions_N_per_m": 1.2, "outer_atoms_move_out_from_slab_middle_A": {"O": 0.01}}, "structure": {"cell": {"a": 9.949, "b": 5.584, "c": 4.742, "beta": 108.07}, "sites": [["Mg", "4i", 0.2804, 0, 0.8562], ["Ni", "2a", 0, 0, 0], ["Ni", "4h", 0, 0.2544, 0.5], ["O", "4i", 0.103, 0, 0.402], ["O", "4i", 0.3918, 0, 0.564], ["O", "8j", 0.1122, 0.2263, 0.8911]], "relaxed_in": "r²SCAN+U (U = 2.4 eV on Ni)", "starting_structure": "a calculated one from the Alexandria database", "slab": {"atoms": 65, "thickness_A": 24.0, "surface_cell": {"a": 4.74, "b": 5.7, "gamma": 105.7}}}, "ground_state": {"method": "r²SCAN+U", "program": "dft", "energy_above_hull_meV_per_atom": 74, "magnetic_order": "none"}, "notes_on_the_results": {"notes": ["The band edges in HSE06 rest on its gap for the crystal, of 2.60 eV. If this gap lies between the filled and the empty d levels of Ni, HSE06 may overstate it, since in pyrite it sets such levels over 1 eV farther apart than GW does (Zhang and Jiang, 2021, Front. Chem. 9, 747972).", "Another cut of this face, which the learned potential puts about as low or lower, wasn't calculated to the end or failed a check.", "The remaining notes are on the crystal's structure and ground state.", "Learned potentials relaxed some other structures of this formula and put them higher, and DFT didn't calculate them, so one may still be lower."]}, "run_times": {"this_property": ["The learned potential PET-OMat, first guess at the structure, which DFT may not use (13 atoms): 13 s on 4 vCPUs (AMD EPYC).", "The learned potential PET-OMat, screening and relaxations of candidate slabs, 3 runs (at most 128 atoms): from 2.0 min (1 face) to 12 min (15 faces) on 16 vCPUs (AMD EPYC), summing to 16 min.", "r²SCAN+U relaxation in a fixed cell (39 atoms, 12 k-points, cell with vacuum, 6 steps): 31 s on 4 vCPUs (AMD EPYC 9R45).", "r²SCAN+U relaxation in a fixed cell, 5 runs (cell with vacuum): from 23 s (39 atoms, 9 k-points, 7 steps) to 59 s (65 atoms, 16 k-points, 5 steps) on 16 vCPUs, summing to 3.4 min.", "r²SCAN+U single point, 10 runs: from 9 s (13 atoms, 120 k-points) to 38 s (13 atoms, 288 k-points) on 4 vCPUs, summing to 4.0 min.", "r²SCAN+U single point, 13 runs: from 14 s (39 atoms, 12 k-points, cell with vacuum) to 6.2 min (130 atoms, 60 k-points, cell with vacuum) on 16 vCPUs, summing to 26 min.", "r²SCAN+U single point with band energies, 3 runs (65 atoms, cell with vacuum): from 86 s (36 k-points, bands at 28 k-points) to 1.8 min (36 k-points, bands at 24 k-points) on 16 vCPUs (Intel Xeon), summing to 4.9 min.", "r²SCAN+U single point with band energies, 2 runs (13 atoms, bands at 1 k-point): 9 s (60 k-points) and 12 s (135 k-points) on 4 vCPUs (Intel Xeon).", "HSE06 single point with band energies (13 atoms, 135 k-points, bands at 4 k-points): 45 s on 16 vCPUs (Intel Xeon).", "HSE06 single point, 3 runs (39 atoms, cell with vacuum): from 50 s (12 k-points) to 83 s (9 k-points) on 16 vCPUs, summing to 3.3 min.", "Together these used 15 vCPU-hours.", "These runs were for 5 cuts of its faces together."]}}